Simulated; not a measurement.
{"formula": "KPb2Cl5", "space_group": "Pbam", "property": "relaxed structure and ground state", "method": {"name": "BLYP", "program": "dft", "in_general": "The crystal is relaxed with density functional theory in a plane-wave PAW code, using BLYP, a GGA functional, with spin. DFT starts from a learned potential's guess (PET-MAD or PET-OMat) where that lies near the starting structure, and from the starting structure too where the guess goes far. A few collinear magnetic orders are tried wherever a moment survives, and the relaxation keeps the starting symmetry unless such an order lowers it. All this is at 0 K, for perfectly ordered crystals, without zero-point energy, spin–orbit coupling, a Hubbard U or long-range dispersion forces.", "caveats": ["Spin–orbit coupling, which is left out, may narrow this gap. In our tests on 186 insulators with lead, pooled over methods from PBE and r²SCAN to hybrids and G₀W₀, it took 0.3 eV off the gap in the median, and up to 1.4."]}, "values": {"volume_Å3_per_atom": 35.23, "density_g_per_cm3": 3.72, "formation_energy_eV_per_atom": -1.475, "band_gap_eV": 3.46, "least_direct_gap_eV": 3.49, "magnetic_order": "none"}, "structure": {"cell": {"a": 9.893, "b": 12.716, "c": 8.96}, "sites": [["K", "4g", 0.1054, 0.3283, 0], ["Pb", "4e", 0, 0, 0.2363], ["Pb", "4h", 0.0709, 0.6649, 0.5], ["Cl", "4f", 0, 0.5, 0.2836], ["Cl", "4g", 0.1765, 0.0633, 0], ["Cl", "4h", 0.1572, 0.1093, 0.5], ["Cl", "8i", 0.1306, 0.7933, 0.2304]], "relaxed_in": "BLYP", "starting_structure": "a measured one from the Crystallography Open Database", "before_relaxation": {"space_group": "P2_1/c", "cell": {"a": 8.864, "b": 7.932, "c": 12.491, "beta": 90.15}, "sites": [["K", "4e", 0.0151, 0.0429, 0.3295], ["Pb", "4e", 0.2449, 0.5647, 0.4937], ["Pb", "4e", 0.4946, 0.0137, 0.3264], ["Cl", "4e", 0.0413, 0.1918, 0.0715], ["Cl", "4e", 0.2175, 0.6941, 0.7195], ["Cl", "4e", 0.2555, 0.1471, 0.811], ["Cl", "4e", 0.2728, 0.5306, 0.9873], ["Cl", "4e", 0.466, 0.1545, 0.1011]]}}, "measured": ["The calculation began from the structure of COD 9015965 (Schlüter et al., Neues Jahrbuch für Mineralogie - Abhandlungen Journal of Mineralogy and Geochemistry, 2005, doi:10.1127/0077-7757/2005/0033)."], "notes_on_the_results": {"notes": ["Relaxed KPb₂Cl₅: space group Pbam, 32 atoms in the primitive cell, 35.23 Å³ per atom, 3.72 g/cm³", "The crystal began in space group P2_1/c with 32 atoms in the primitive cell, and ended within 0.03 Å of this higher symmetry.", "Neighbours: K has 8 Cl at 3.36 to 3.69 Å. Pb1 has 6 Cl (2 at 2.86, 2 at 2.93 and 2 at 3.15 Å) [PbCl₆ octahedron, uneven bonds, angles 81 to 101°]. Pb2 has 5 Cl (1 at 2.78, 2 at 2.94 and 2 at 2.98 Å) [distorted PbCl₅ square pyramid]. Cl1, Cl2 and Cl4 have 2 Pb at 2.86 to 2.98 Å (96 to 113° apart) and 2 K at 3.36 to 3.69 Å. Cl3 has 3 Pb (1 at 2.78 and 2 at 3.15 Å).", "DFT ends in this structure both from the starting structure and from a learned potential's guess.", "Formation energy: −1.475 eV per atom, from bcc K (space group Im-3m), fcc Pb (space group Fm-3m) and Cl₂ molecules.", "Magnetism: no moments survive from a start with parallel spins.", "Band gap (BLYP): 3.46 eV, indirect, from Γ to the zone-boundary point k = (0, 0, 0.5). The least direct gap is 3.49 eV, at Γ. Spin–orbit coupling, which is left out, may narrow this gap. In our tests on 186 insulators with lead, pooled over methods from PBE and r²SCAN to hybrids and G₀W₀, it took 0.3 eV off the gap in the median, and up to 1.4. Here k is in the reciprocal axes of the conventional cell."]}, "run_times": {"this_calculation": ["The learned potential PET-MAD, first guess at the structure, which DFT may not use (32 atoms): 14 s on 4 vCPUs (AMD EPYC).", "BLYP single point, 2 runs (32 atoms, 12 k-points, spin-polarised): 84 s to 2.0 min each on 4 vCPUs (Intel Xeon).", "BLYP relaxation, 5 runs (32 atoms): from 18 s (12 k-points, 3 steps) to 3.7 min (12 k-points, 25 steps) on 16 vCPUs, summing to 6.5 min.", "BLYP single point with band energies, 2 runs (32 atoms, 12 k-points): 48 s (bands at 35 k-points) and 98 s (bands at 57 k-points) on 16 vCPUs.", "Together these used 2.6 vCPU-hours."]}}